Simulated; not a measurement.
{"material": "amorphous SiO₂/largely crystalline HfO₂ with an oxide layer of 50% Li and 50% P", "family": "dipole layers between amorphous silica and largely crystalline hafnia", "design": {"dopant": "Li", "codopant": "P", "share": 50}, "added_cations_1e14_per_cm2": {"Li": 3.63, "P": 3.63}, "method": "Learned potentials made this structure. NEP89 quenched the two films, and PET-MAD relaxed them, and then, with every mass set to 25 u, melted the middle of the stack at 5000 K, held it at 3200 K for 4.5 ps, cooled it to 1400 K in 9 ps and then to 100 K, and relaxed it. r²SCAN at 500 eV (PAW, Γ point, dipole correction) then relaxed it for up to 12 steps, towards 0.12 eV/Å. Atoms tagged 0 stayed where the potentials put them, and those tagged 2 moved as one body. The undoped stacks' and crystalline oxides' values were calculated beforehand in the DFT code, with the same PAW files. A threshold shift is the vacuum step of a blank, which is the same stack with a layer of HfO₂, less this stack's. In trials with P alone, no chain of bonds joined the silica to the hafnia in 3 of 16 cells. The shift of such a cell is that of two separate faces with the oxide between them, and not of a bonded gate stack.", "check_against_measurements": "This method missed its check: for six elements, differences between mean shifts were 0.32 V off, where 0.25 was allowed and predicting no change gives 0.44. That supports a large change's direction, and not its size. The other quantities are unchecked. No measured shift was compared for Li. No measured shift was compared for P.", "limits": "There is no silicon channel, gate metal or fixed charge, and the layer was put at the interface by hand. The potentials have no explicit long-range electrostatics. PET-MAD's energies favour large dipoles more than r²SCAN's do, so it probably exaggerates differences between layers. The slab's free faces can set its gap. The melt's height is fixed by an assumed volume for each oxide, which the added thickness mostly repeats.", "note": "This is one small glass. Its step scatters from glass to glass by 0.6 to 1.2 V, depending on the layer, so only the mean of many is a prediction. A state's shares are as the DFT code divides it among the atoms, and another division would give other shares.", "zero_of_the_shifts": "The blank only adds HfO₂ to HfO₂, which should shift nothing, yet its vacuum step lies 0.26 ± 0.05 V from that of the stack with no layer, for an unknown cause. So the zero of these shifts is unsure by about that much, and those from the blank were mostly more negative than the measured ones.", "threshold_shift_of_all_cells_V": {"mean": -0.717, "standard_error": 0.1, "cells": 127, "mean_from_the_stack_with_no_layer": -0.445}, "r2SCAN": {"vacuum_step_hafnia_less_silica_eV": -0.869, "slab_gap_eV": 4.281, "highest_filled_state_shares": {"O": 0.96, "Si": 0.0, "Hf": 0.04, "P": 0.0, "Li": 0.0}, "lowest_empty_state_shares": {"O": 0.44, "Si": 0.0, "Hf": 0.55, "P": 0.0, "Li": 0.0}, "threshold_shift_V": -0.723, "largest_force_left_eV_per_angstrom": 0.097, "dopants": {"Li": {"effective_coordination_number": 2.9, "oxygen_bond_angstrom": 1.936, "share_of_its_oxygens_on_Si": 0.08, "share_of_its_oxygens_on_Hf": 0.67}, "P": {"effective_coordination_number": 3.92, "oxygen_bond_angstrom": 1.538, "share_of_its_oxygens_on_Si": 0.19, "share_of_its_oxygens_on_Hf": 0.62}}, "Si_O_Si_bridges": 44, "oxygens_on_one_Si": 8, "O_O_bonds": 0}, "structure_from_the_learned_potentials": {"cell_angstrom": [10.5, 10.5, 29.0], "elements": "O O O Si O Si O Si O O O Si Si O Si O Si O O Si O O O Si Si O O O Si Si O Si O Si O Si O Si O Si O O Si O Si O O O O Si O O O O O O O O O O Si O Si O Si O O O O O Si O O O O O Hf O Hf Hf Hf Hf O O O O Hf O O Hf O O Hf O O Hf O O Hf O O O Hf O O O O Hf O Hf Hf O O O Hf O Hf O Hf O Hf O O Hf O O O O O O O O O O Hf Hf O Hf O Hf O O Hf O P O P O O O O Li O O O O Li O P P Li O O Li", "tags": "00010110010111000001011011011100011010101001101101001010110000110101000111112111221121212222221222112111212122122211121211122221211211212212211211111111111111111111", "positions_angstrom": [[5.747, 2.725, 7.812], [1.735, 3.892, 5.843], [0.318, 4.396, 7.99], [6.364, 2.965, 9.274], [6.294, 5.914, 7.672], [4.34, 4.836, 14.159], [1.516, 3.562, 10.151], [0.259, 4.372, 6.362], [9.318, 0.576, 5.582], [8.213, 3.34, 11.765], [5.131, 6.697, 5.576], [10.259, 8.355, 11.786], [0.634, 4.79, 9.544], [0.661, 1.96, 12.16], [8.843, 1.992, 6.242], [10.344, 5.91, 5.959], [7.461, 5.685, 8.774], [9.013, 8.357, 6.222], [1.593, 8.544, 7.946], [7.503, 7.068, 11.584], [6.5, 4.325, 5.621], [5.376, 8.995, 10.285], [0.122, 9.882, 12.3], [5.953, 2.95, 6.223], [1.528, 7.806, 9.389], [8.048, 5.82, 12.431], [3.918, 0.04, 8.808], [9.961, 4.984, 10.727], [9.087, 4.627, 12.1], [4.15, 8.936, 9.202], [9.634, 3.344, 5.752], [9.035, 6.769, 6.424], [1.346, 0.962, 8.614], [1.804, 3.039, 11.667], [5.965, 2.162, 12.387], [6.416, 5.857, 6.043], [0.278, 8.312, 10.258], [2.049, 9.017, 6.463], [7.063, 1.716, 10.064], [10.226, 0.905, 8.645], [7.22, 6.57, 10.08], [4.352, 7.884, 7.915], [3.193, 3.701, 6.571], [1.453, 6.187, 9.398], [4.74, 3.05, 11.756], [0.735, 9.336, 5.606], [2.91, 8.317, 10.052], [4.029, 9.001, 12.479], [9.304, 1.963, 7.811], [7.408, 1.942, 11.648], [8.743, 6.346, 7.996], [9.842, 10.011, 7.918], [9.87, 4.473, 13.549], [4.4, 3.028, 5.658], [8.645, 8.216, 11.72], [3.531, 5.275, 7.052], [5.166, 3.478, 10.248], [3.277, 2.323, 11.724], [7.236, 1.981, 5.907], [2.794, 10.474, 6.571], [9.833, 9.723, 6.318], [7.792, 6.409, 5.468], [10.069, 0.82, 11.771], [8.527, 0.96, 12.356], [3.943, 6.858, 6.679], [9.818, 0.906, 10.188], [7.516, 4.09, 9.091], [0.486, 7.287, 12.756], [2.828, 7.73, 5.865], [3.059, 2.506, 7.694], [2.815, 0.906, 7.923], [6.089, 7.573, 12.193], [9.834, 0.409, 18.819], [4.006, 1.985, 17.212], [10.423, 2.403, 17.196], [2.245, 8.58, 19.897], [0.446, 5.706, 23.101], [8.588, 5.51, 19.343], [1.822, 5.891, 17.225], [0.461, 2.226, 19.169], [2.197, 8.37, 21.997], [7.444, 5.707, 23.101], [5.698, 5.445, 14.719], [2.255, 2.965, 19.903], [7.446, 6.959, 21.518], [4.372, 10.451, 18.888], [9.195, 8.37, 22.0], [5.604, 3.028, 19.744], [7.443, 4.235, 21.714], [5.692, 3.119, 22.004], [0.444, 9.485, 21.714], [9.193, 4.559, 23.529], [7.446, 0.454, 23.107], [7.443, 1.708, 21.526], [3.322, 4.343, 17.312], [0.445, 0.453, 23.108], [5.699, 9.807, 23.529], [2.195, 4.556, 23.531], [6.756, 5.596, 16.331], [0.868, 4.744, 18.593], [7.448, 9.488, 21.71], [5.667, 8.063, 19.875], [7.464, 7.261, 19.416], [0.633, 7.263, 18.238], [5.69, 1.751, 23.48], [2.359, 9.172, 17.26], [2.193, 6.999, 23.469], [10.428, 6.11, 19.676], [5.695, 7.002, 23.471], [3.944, 5.706, 23.1], [1.201, 5.744, 13.852], [3.941, 4.233, 21.711], [9.193, 9.805, 23.532], [9.196, 1.749, 23.48], [9.78, 3.487, 15.571], [9.174, 3.039, 19.871], [3.995, 8.481, 18.849], [2.192, 1.746, 23.482], [8.921, 0.768, 16.962], [5.692, 4.561, 23.526], [3.803, 1.708, 19.398], [3.124, 5.85, 14.387], [1.841, 0.687, 18.995], [2.193, 3.116, 22.006], [0.444, 6.958, 21.516], [3.945, 6.959, 21.516], [2.197, 9.804, 23.527], [9.342, 8.049, 19.887], [9.197, 7.0, 23.473], [9.023, 1.71, 15.179], [1.791, 4.326, 12.624], [0.444, 1.706, 21.524], [0.88, 4.817, 15.652], [3.451, 6.738, 18.03], [9.193, 3.118, 22.005], [0.731, 9.43, 18.787], [3.942, 1.707, 21.524], [5.698, 8.37, 21.997], [7.663, 1.99, 17.82], [3.947, 0.454, 23.107], [3.949, 9.486, 21.713], [6.396, 5.832, 18.303], [7.418, 3.536, 18.951], [0.445, 4.233, 21.714], [5.402, 8.994, 11.908], [7.387, 10.059, 15.949], [6.808, 8.84, 16.712], [8.384, 4.526, 16.451], [4.581, 4.379, 12.645], [7.178, 7.538, 15.951], [0.074, 9.53, 16.672], [4.498, 5.325, 18.724], [7.622, 8.792, 18.028], [5.302, 8.881, 16.969], [1.883, 9.78, 14.855], [1.304, 7.446, 15.695], [3.815, 0.063, 16.867], [5.721, 3.794, 16.917], [1.407, 8.976, 16.003], [4.271, 3.372, 16.629], [7.484, 10.46, 13.858], [6.359, 10.027, 12.397], [4.046, 3.426, 15.083], [2.453, 9.533, 13.133]]}, "structure_after_r2SCAN": {"cell_angstrom": [10.5, 10.5, 29.0], "elements": "O O O Si O Si O Si O O O Si Si O Si O Si O O Si O O O Si Si O O O Si Si O Si O Si O Si O Si O Si O O Si O Si O O O O Si O O O O O O O O O O Si O Si O Si O O O O O Si O O O O O Hf O Hf Hf Hf Hf O O O O Hf O O Hf O O Hf O O Hf O O Hf O O O Hf O O O O Hf O Hf Hf O O O Hf O Hf O Hf O Hf O O Hf O O O O O O O O O O Hf Hf O Hf O Hf O O Hf O P O P O O O O Li O O O O Li O P P Li O O Li", "tags": "00010110010111000001011011011100011010101001101101001010110000110101000111112111221121212222221222112111212122122211121211122221211211212212211211111111111111111111", "positions_angstrom": [[5.747, 2.725, 7.812], [1.735, 3.892, 5.843], [0.318, 4.396, 7.99], [6.365, 2.968, 9.267], [6.294, 5.914, 7.672], [4.416, 5.104, 13.93], [1.518, 3.594, 10.136], [0.259, 4.372, 6.362], [9.318, 0.576, 5.582], [8.212, 3.428, 11.74], [5.131, 6.697, 5.576], [10.228, 8.463, 11.698], [0.639, 4.817, 9.528], [0.679, 2.033, 12.152], [8.843, 1.992, 6.242], [10.344, 5.91, 5.959], [7.461, 5.685, 8.774], [9.013, 8.357, 6.222], [1.593, 8.544, 7.946], [7.493, 7.149, 11.536], [6.5, 4.325, 5.621], [5.417, 9.018, 10.216], [0.11, 9.966, 12.247], [5.953, 2.95, 6.223], [1.541, 7.825, 9.388], [8.053, 5.918, 12.392], [3.918, 0.04, 8.808], [9.938, 5.048, 10.654], [9.086, 4.725, 12.041], [4.158, 8.942, 9.187], [9.634, 3.344, 5.752], [9.035, 6.769, 6.424], [1.346, 0.962, 8.614], [1.825, 3.104, 11.659], [5.969, 2.291, 12.392], [6.416, 5.857, 6.043], [0.282, 8.402, 10.187], [2.049, 9.017, 6.463], [7.067, 1.745, 10.078], [10.226, 0.905, 8.645], [7.184, 6.589, 10.059], [4.352, 7.884, 7.915], [3.193, 3.701, 6.571], [1.461, 6.213, 9.395], [4.744, 3.14, 11.715], [0.735, 9.336, 5.606], [2.928, 8.32, 10.052], [4.073, 9.166, 12.392], [9.304, 1.963, 7.811], [7.406, 2.026, 11.655], [8.743, 6.346, 7.996], [9.842, 10.011, 7.918], [9.928, 4.62, 13.44], [4.4, 3.028, 5.658], [8.622, 8.31, 11.6], [3.531, 5.275, 7.052], [5.132, 3.471, 10.179], [3.295, 2.388, 11.746], [7.236, 1.981, 5.907], [2.794, 10.474, 6.571], [9.833, 9.723, 6.318], [7.792, 6.409, 5.468], [10.069, 0.917, 11.763], [8.543, 1.065, 12.358], [3.943, 6.858, 6.679], [9.818, 0.975, 10.18], [7.516, 4.09, 9.091], [0.45, 7.39, 12.641], [2.828, 7.73, 5.865], [3.059, 2.506, 7.694], [2.815, 0.906, 7.923], [6.107, 7.698, 12.168], [9.884, 0.712, 18.615], [4.101, 2.298, 16.977], [10.507, 2.685, 17.016], [2.305, 8.909, 19.659], [0.494, 6.07, 22.845], [8.632, 5.854, 19.089], [1.912, 6.239, 17.032], [0.521, 2.518, 18.982], [2.245, 8.734, 21.74], [7.493, 6.071, 22.845], [5.779, 5.714, 14.466], [2.31, 3.305, 19.655], [7.495, 7.323, 21.262], [4.468, 10.79, 18.658], [9.243, 8.734, 21.743], [5.662, 3.405, 19.486], [7.492, 4.599, 21.457], [5.74, 3.483, 21.747], [0.493, 9.849, 21.458], [9.242, 4.923, 23.272], [7.495, 0.818, 22.851], [7.491, 2.072, 21.27], [3.406, 4.659, 17.089], [0.494, 0.817, 22.852], [5.748, 10.171, 23.273], [2.243, 4.92, 23.275], [6.829, 5.908, 16.082], [0.941, 5.095, 18.381], [7.496, 9.852, 21.454], [5.738, 8.428, 19.624], [7.519, 7.607, 19.162], [0.71, 7.596, 18.024], [5.738, 2.115, 23.224], [2.478, 9.525, 17.044], [2.242, 7.363, 23.213], [10.473, 6.437, 19.44], [5.743, 7.366, 23.215], [3.992, 6.07, 22.843], [1.282, 5.917, 13.696], [3.99, 4.597, 21.455], [9.241, 10.169, 23.276], [9.245, 2.113, 23.224], [9.849, 3.778, 15.446], [9.23, 3.391, 19.621], [4.045, 8.826, 18.629], [2.241, 2.11, 23.226], [8.986, 1.064, 16.757], [5.741, 4.925, 23.269], [3.854, 2.034, 19.154], [3.205, 6.132, 14.12], [1.909, 0.998, 18.809], [2.241, 3.48, 21.75], [0.493, 7.322, 21.26], [3.994, 7.323, 21.26], [2.246, 10.168, 23.27], [9.392, 8.396, 19.632], [9.246, 7.364, 23.217], [9.105, 2.023, 15.001], [1.84, 4.411, 12.572], [0.493, 2.07, 21.268], [0.948, 5.121, 15.507], [3.547, 7.071, 17.817], [9.241, 3.482, 21.749], [0.785, 9.746, 18.561], [3.99, 2.071, 21.268], [5.746, 8.734, 21.741], [7.729, 2.296, 17.591], [3.996, 0.818, 22.851], [3.998, 9.85, 21.457], [6.437, 6.213, 18.02], [7.486, 3.87, 18.687], [0.493, 4.597, 21.458], [5.44, 9.109, 11.828], [7.466, 10.37, 15.672], [6.875, 9.154, 16.428], [8.446, 4.832, 16.319], [4.618, 4.568, 12.434], [7.201, 7.86, 15.646], [0.18, 9.846, 16.455], [4.585, 5.643, 18.508], [7.702, 9.096, 17.732], [5.378, 9.257, 16.693], [1.964, 10.109, 14.633], [1.446, 7.775, 15.505], [4.17, 0.36, 16.64], [5.801, 4.118, 16.676], [1.528, 9.306, 15.8], [4.35, 3.688, 16.407], [7.501, 10.558, 13.723], [6.405, 10.164, 12.249], [4.108, 3.719, 14.865], [2.488, 9.812, 12.928]]}, "run_times": ["melt and quench of 2 cells with the learned potential PET-MAD, 64 runs (164 atoms): 2,331 to 5,961 s each on 4 vCPUs (AMD EPYC, Intel Xeon).", "r²SCAN relaxation, 128 runs (164 atoms): 110 to 1,378 s each on 16 vCPUs (AMD EPYC, Intel Xeon).", "HSE06 single point, 4 runs (164 atoms): 411 to 694 s each on 16 vCPUs (AMD EPYC, Intel Xeon)."]}